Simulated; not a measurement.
{"formula": "CuMoO4", "space_group": "P-1", "property": "pair of antisites", "of": {"defect": "Cu and Mo on each other's sites", "charge": 0}, "method": {"name": "r²SCAN supercell, relaxed in a fixed cell", "program": "dft", "known_error": "It wasn't checked against measurement; in seven tests a larger cell changed it by up to 0.34 eV, and may change it by more where the two atoms aren't neighbours or leave their sites."}, "notes": ["Those differ slightly, which adds to the error of any difference between the runs, and can by itself fail a check.", "Two nearby atoms of unlike elements, from among Cu and Mo, were exchanged in an antiferromagnetic supercell of 96 atoms that repeats every 10.3 Å, and all atoms were relaxed in the fixed cell.", "Only the neutral defect was calculated, though in a crystal with a gap a charged one may cost less.", "The remaining notes are on the crystal's structure and ground state.", "A non-collinear magnetic order, of which none was calculated, may be lower.", "r²SCAN can choose the wrong magnetic order, or give one to a crystal that really has none."], "caution": "The crystal's structure or ground state is in some doubt; see the notes after the results.", "values": {"energy_to_exchange_two_nearby_atoms_eV": 2.98}, "structure": {"cell": {"a": 4.743, "b": 4.859, "c": 5.881, "alpha": 88.54, "beta": 80.58, "gamma": 86.97}, "sites": [["Cu", "2i", 0.011, 0.2476, 0.3464], ["Mo", "2i", 0.464, 0.2565, 0.8247], ["O", "2i", 0.2337, 0.9028, 0.3796], ["O", "2i", 0.2482, 0.4317, 0.6466], ["O", "2i", 0.2807, 0.9543, 0.9084], ["O", "2i", 0.2885, 0.4261, 0.1225]], "relaxed_in": "r²SCAN", "starting_structure": "a measured one from the Crystallography Open Database"}, "ground_state": {"method": "r²SCAN", "program": "dft", "energy_above_hull_meV_per_atom": 0, "magnetic_order": "antiferromagnetic"}, "notes_on_the_results": {"notes": ["The cheapest pair is Cu–Mo (3.81 Å), whose exchange takes 2.98 eV.", "The mean distance to the atoms that were nearest to each site goes from 1.95 to 1.92 Å with Mo on Cu's site (4 O, which end at 1.79 to 2.10 Å) and from 1.79 to 2.06 Å with Cu on Mo's site (3 O, which end at 1.85 to 2.47 Å). The distances that shorten by 0.4 Å or more, to under 3.6 Å, are 1 Mo–O from 2.45 to 1.75 Å, 1 Cu–O from 2.45 to 1.82 Å, 1 Cu–Mo from 3.45 to 2.91 Å, 1 Cu–O from 3.04 to 2.08 Å, 1 Cu–Mo from 4.33 to 3.37 Å, 1 Cu–O from 3.60 to 2.68 Å and 6 more, which may include new bonds. One Cu atom moves by 1.2 Å.", "The exchanged atoms' moments: Cu −0.4 μB, against −0.7 on its own site. Each is counted in a sphere whose size follows the atom's shortest bond, so part of a change can come from that. It has a net moment of 0.14 μB. The crystal's gap in r²SCAN is 1.24 eV, and the swap leaves 3.0 electrons in it, about 0.4 eV above the valence band, and 1.0 electrons in levels about 0.2 eV under the conduction band. Further filled levels lie up to about 0.2 eV above the valence band. In so small a cell, the swap's energy can lie 0.5 eV from a lone one's.", "A learned potential (PET-OMat) gave DFT its first guesses, and found no other low minimum by pushing the atoms around this pair, leaving aside any in which it goes back. Also relaxed: Cu–Mo (3.68 Å), 0.20 eV higher; Cu–Mo (3.45 Å), 0.60 eV higher. Further pairs were relaxed only with that potential, which puts Cu–Mo (3.50 Å) and Cu–Mo (3.57 Å) higher, though it can misrank them.", "The remaining notes are on the crystal's structure and ground state.", "Without a U, the gap in r²SCAN of a compound with moments on an open d shell can be several times too narrow."]}, "run_times": {"this_property": ["The learned potential PET-OMat, relaxations of a supercell with an antisite pair (96 atoms, 5 defect positions): 1.7 min on 16 vCPUs (Intel Xeon).", "r²SCAN relaxation in a fixed cell, 4 runs (96 atoms, 8 k-points, spin-polarised): from 85 s (6 steps) to 3.1 min (8 steps) on 16 vCPUs (AMD EPYC), summing to 8.7 min.", "r²SCAN single point, 15 runs (spin-polarised): from 7 s (24 atoms, 32 k-points) to 2.7 min (96 atoms, 18 k-points) on 16 vCPUs, summing to 18 min.", "r²SCAN single point (96 atoms, 8 k-points, spin-polarised): 6.4 min on 16 vCPUs (AMD EPYC).", "Together these used 9.3 vCPU-hours.", "Its runs, timed or not, include those on the perfect crystal."]}}